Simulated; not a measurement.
{"formula": "Ta3Ni20B6", "space_group": "Fm-3m", "property": "dilute substitutional solute", "of": {"solute": "Se"}, "method": {"name": "r²SCAN supercell, relaxed in a fixed cell and corrected for its strain", "program": "dft", "known_error": "In pure non-magnetic metals, plain r²SCAN missed 22 measured heats of solution by 0.13 eV on average and up to 0.5, 32 changes of volume by 0.6 Å³ and up to 3.8, with transition metals' the worst, and 18 bindings with a vacancy by 0.07 eV and up to 0.2, and all three heats at saturation were 0.3 to 0.7 eV too high; no compound was checked."}, "notes": ["One atom of Se took the place of one of Ta or B or Ni in a supercell of 116 atoms that repeats every 10.5 Å, and the atoms were relaxed in the fixed cell. Each of five unlike sites was calculated.", "An element's sites are numbered in the order in which the structure lists them.", "The values leave out spin–orbit coupling."], "values": {"replaces": "Ta", "site": ["Ta", "8c", 0.25, 0.25, 0.25], "heat_of_solution_from_its_element_eV": 0.38, "chemical_potential_of_the_replaced_atom_for_that_heat_from_its_element_eV": -1.67, "heat_of_solution_at_saturation_eV": 1.05, "change_of_volume_Å3_per_solute_atom": 1.1}, "structure": {"cell": {"a": 10.493}, "sites": [["Ta", "4a", 0, 0, 0], ["Ta", "8c", 0.25, 0.25, 0.25], ["Ni", "32f", 0.3842, 0.3842, 0.3842], ["Ni", "48h", 0, 0.1717, 0.1717], ["B", "24e", 0.2673, 0, 0]], "relaxed_in": "r²SCAN", "starting_structure": "a calculated one from the Materials Project"}, "ground_state": {"method": "r²SCAN", "program": "dft", "energy_above_hull_meV_per_atom": 0, "magnetic_order": "none"}, "notes_on_the_results": {"notes": ["Its heat of solution on Ta2 is 0.38 eV, counted from trigonal Se (space group P3_121). That is for the growth of the host that favours the solute most, with a chemical potential, counted from the element at 0 K, of −1.67 eV for Ta, in equilibrium with solid Ta₂Ni₂₁B₆ from the Materials Project and solid Ni₃B from the Materials Project. The heat would be 1.11 eV on B, 1.67 eV on Ta1, 2.48 eV on Ni2 and 2.74 eV on Ni1, in the growth that favours each. So those differences needn't be site preferences. The Se prefers the site of Ta2 to that of B by 1.19 eV where the host is grown poorest in Ta, the site of Ta2 to that of B by 0.43 eV where it is poorest in B, and the site of Ta2 to that of B by 1.17 eV where it is poorest in Ni. At saturation the heat on Ta2 is 1.05 eV, with chemical potentials, counted from the elements at 0 K, of −0.67 eV for Se and −1.67 eV for Ta, in equilibrium with solid Ta₂Ni₂₁B₆ from the Materials Project, solid Ni₃B from the Materials Project and solid Ta₂Ni₃Se₈ from the Materials Project. The higher the heat at saturation, the less dissolves.", "With the Se on Ta2, relaxing moves the nearest atoms: 16 Ni by between 0.11 Å inwards and 0.07 Å outwards. The Se stays on the site, and as nearest neighbours has 16 Ni at 2.33 to 2.94 Å. By the cell's stress and the host's bulk modulus, each atom of Se would swell the crystal by 1.1 Å³, or 11% of a mean atom's volume. This state has no moments, and no run started with one on the solute.", "On B the Se would change the volume by +12.5 Å³, and has 8 Ni at 2.22 to 2.26 Å. On Ta1 it would change the volume by −0.4 Å³, and has 12 Ni at 2.52 Å and 6 B at 2.91 Å. On Ni2 it would change the volume by +6.6 Å³, and has 9 Ni at 2.23 to 2.66 Å, 2 B at 2.30 Å and 1 Ta at 2.67 Å. On Ni1 it would change the volume by +7.5 Å³, and has 3 B at 2.41 Å, 9 Ni at 2.44 to 2.61 Å and 1 Ta at 2.47 Å.", "No site between the atoms was calculated. Each cell was relaxed again after the Se had been pushed 0.3 Å off its place, so that no symmetry could hold it. That gained no more than 0.02 eV. A lower form may still have been missed. Zero-point motion and the entropy of vibrations are left out."]}, "run_times": {"this_property": ["Choice of a supercell, 2 runs: 1 s each on 16 vCPUs (AMD EPYC).", "r²SCAN single point, 13 runs: from 10 s (29 atoms, 8×8×8 k-mesh) to 6.5 min (116 atoms, 128 k-points) on 16 vCPUs, summing to 34 min.", "r²SCAN relaxation in a fixed cell, 15 runs (116 atoms, 3×3×3 k-mesh): from 25 s to 7.7 min (both of those: 5 steps) on 16 vCPUs, summing to 50 min.", "Together these used 23 vCPU-hours.", "Its runs, timed or not, include those on the perfect crystal, but not any shared ones behind its elements' energies and its competing phases."]}}